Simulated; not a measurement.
{"formula": "Sr3LaTi2O8", "space_group": "P1", "property": "magnetic ground state among collinear orders", "method": {"name": "r²SCAN+U (U = 1.4 eV on Ti)", "program": "dft", "known_error": "On oxides and halides with a U in our tests, it told rightly whether a magnet has a net moment or is an antiferromagnet in 158 of 184, missed measured ordered moments by 0.3 μB on average, and gave an order to 10 of 11 that really have none. Its competing phases and elements may have used any of our builds. Put on one zero, their energies agreed within 0.13 meV per atom in nine of ten, but about one magnetic run in fifty ended in another state."}, "notes": ["The moments are spins alone, and a site's is that within a sphere whose radius is about 0.4 of its atom's shortest bond.", "A label such as Ti1 counts that element's sites, in the structure's order.", "A U can give moments to a compound with one d electron that really has none, as it does the metal SrVO₃, and VO₂, whose ions really pair.", "With a U, an order of the d orbitals can distort a crystal far more than it really does."], "caution": "Some of these results are doubtful; see the notes after them.", "values": {"magnetic_order": "antiferromagnetic", "kind_of_order_is_decided_in_this_method": true, "net_moment_μB_per_formula_unit": 0.0, "site_moments_μB": {"Ti1": [0.56, -0.56]}, "list_of_orders": [{"order": "the ground state's order (spins opposed in all of the Ti1–Ti1 pairs at 5.53 Å, all at 5.57 Å, none at 6.84 Å and all at 6.89 Å)", "energy_meV_per_magnetic_atom": -10.4}, {"order": "spins opposed in all of the Ti1–Ti1 pairs at 5.53 Å, all at 5.57 Å, all at 6.84 Å and none at 6.89 Å", "energy_meV_per_magnetic_atom": -10.3}, {"order": "spins opposed in all of the Ti1–Ti1 pairs at 5.53 Å, none at 5.57 Å, none at 6.84 Å and all at 6.89 Å", "energy_meV_per_magnetic_atom": -3.4}, {"order": "spins opposed in all of the Ti1–Ti1 pairs at 5.53 Å, none at 5.57 Å, all at 6.84 Å and none at 6.89 Å", "energy_meV_per_magnetic_atom": -3.4}, {"order": "parallel spins", "energy_meV_per_magnetic_atom": 0}]}, "structure": {"cell": {"a": 5.575, "b": 5.592, "c": 6.798, "alpha": 89.96, "beta": 66.18, "gamma": 89.89}, "sites": [["Sr", "1a", 0, 0, 0], ["Sr", "1a", 0.2104, 0.5016, 0.5741], ["Sr", "1a", 0.4942, 0.4907, 0.0041], ["La", "1a", 0.7033, 0.9796, 0.5695], ["Ti", "1a", 0.3537, 0.9958, 0.2869], ["Ti", "1a", 0.8576, 0.4946, 0.2794], ["O", "1a", 0.0172, 0.4753, 0.9701], ["O", "1a", 0.0814, 0.2447, 0.3126], ["O", "1a", 0.1011, 0.7434, 0.2826], ["O", "1a", 0.2032, 0.9764, 0.611], ["O", "1a", 0.5195, 0.0166, 0.9518], ["O", "1a", 0.6016, 0.2498, 0.3038], ["O", "1a", 0.6162, 0.7451, 0.2742], ["O", "1a", 0.6856, 0.5388, 0.6147]], "relaxed_in": "r²SCAN+U (U = 1.4 eV on Ti)", "starting_structure": "a guess, made by putting other elements into another crystal's structure, and relaxing or resizing it with learned potentials"}, "ground_state": {"method": "r²SCAN+U", "program": "dft", "energy_above_hull_meV_per_atom": 1}, "notes_on_the_results": {"notes": ["By their coarse meshes of k-points, the list's energies can be several meV off.", "The crystal's relaxation began in space group Amm2 with 14 atoms in the primitive cell, and didn't keep that symmetry.", "The lowest calculated mixture of competing phases rests on the fitted energy of Ti, with which that metal's compounds are usually off by 0.1 eV for each of its atoms, and seldom by over 0.3. Alloys and other metal-rich compounds of Ti are left out in r²SCAN+U, and one of them might lower the mixture.", "Spins are opposed in all of the Ti1–Ti1 pairs at 5.58 Å and in all at 5.59 Å. The spins form alternating (110) layers, 3.8 Å apart.", "This is the lowest state found from nine collinear starts. The list's distances and energies, per magnetic atom, are from rougher runs with fewer k-points, on the structure relaxed from parallel spins. With the two compared states relaxed and with the full k-points, this state lies 25 meV per magnetic atom below parallel spins. The list leaves out further states, from −2.9 up. The atoms that count as magnetic here are half of the Ti.", "This order ends lower than in the list, after a relaxation that strains the crystal by up to 1.1%.", "The electrons with a U may settle in several states, and this is the lowest that a search found in this cell. The orbitals with a U have less symmetry than the starting structure, and the atoms were free to follow."]}}